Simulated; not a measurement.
{"material": "Fm-3m Pd(111) on P6/mmm YCo₅(0001)", "family": "joints between two conductors", "design": {"substrate": "YCo5", "film": "Pd", "fit": 1}, "method": "One abrupt interface between two stoichiometric slabs in vacuum, at 0 K, with the film strained to the substrate. Indices are on the axes of each space group's standard setting. Each crystal was relaxed beforehand in r²SCAN+rVV10 in VASP. The learned potential PET-MAD ranked its faces and endings, and with D3 chose the arrangement, and but for magnetic metals and some other magnets set the film's thinning and inner displacements and each slab's far face, which DFT holds as they are. r²SCAN+rVV10 in our DFT code (PAW, 480 eV, dipole correction) relaxed up to 6 Å on each side of the interface, and the same atoms of each slab alone, for up to three pairs of endings. The values are those of the pair with the highest work of separation less the cost of its two cuts, which is the potential's less what the bare slabs gain in DFT.", "check_against_measurements": {"summary": "The works were compared with published values for 30 pairs. The 6 pairs of solid elements, whose values rest on estimated surface energies, were 0.27 J/m² off (root mean square), but the 24 of a metal on a carbide, nitride or boride, mostly measured as liquid drops and then raised by 28% (the median by which the solid metals' calculated surface energies exceed their liquids' measured surface tensions), were 1.3 J/m² too high on average, and their differences hardly beat predicting none (1.15 against 1.26 J/m²). The work functions of 41 faces, nearly all of elements, were 0.31 eV off, and 0.11 eV too low on average. Works between other compounds, and the distance, are unchecked. About a fifth of the library was added after this comparison: most of its magnets, ordered alloys and semimetals, every crystal of over 24 atoms, and those with Pr, Nd or a noble gas.", "properties": {"work of separation": {"bar": "missed, with an error in a change of 1.18 J/m², against a bar of 0.45 and 1.44 for predicting no change", "least_change_taken_as_resolved": "1.45 J/m²"}, "contact potential": {"bar": "missed, with an error in a change of 0.41 eV, against a bar of 0.30 and 0.82 for predicting no change", "least_change_taken_as_resolved": "0.45 eV"}}}, "warnings": ["r²SCAN often makes a magnetic metal's moments too large, as it may YCo₅'s.", "Nothing tests how far the two crystals would react in time, or whether this interface could be grown. Other faces, endings or oxygen contents can give very different values."], "caution": "Some of these results are doubtful; see the notes after them.", "substrate": {"formula": "YCo5", "space_group": "P6/mmm", "lattice_lengths_A": [4.921, 4.921, 3.888], "face": "(0001)", "cells_in_the_ending": 1, "outer_planes_before_relaxing": "Co₃, YCo₂ at 1.9 Å", "on_the_relaxed_bare_face": "each element's outermost atom lies at a depth of 0.0 Å for Co and 1.9 Å for Y", "bare_work_function_eV": 4.51}, "film": {"formula": "Pd", "space_group": "Fm-3m", "lattice_lengths_A": [3.897, 3.897, 3.897], "face": "(111)", "cells_in_the_ending": 1, "outer_planes_before_relaxing": "Pd, Pd at 2.3 Å", "note": "The lattice lengths are the unstrained crystal's, and the bare levels the strained film's.", "bare_work_function_eV": 5.24}, "fit": "3 cells of Pd(111) on 1 of YCo₅(0001), with [11-2] along [11-20], in 21.0 Å² and 36 atoms; the film is strained by +3.1% and +3.1% in the plane and −2.7% along its normal", "values": {"work_of_separation_J_per_m2": 4.99, "shortest_distance_across_A": 2.51, "contact_potential_eV": 0.73}, "standard_errors": {"work_of_separation_J_per_m2": 0.05, "contact_potential_eV": 0.31, "shortest_distance_across_A": 0.03}, "definitions": {"work_of_separation_J_per_m2": "The energy to part the interface into two relaxed slabs, with the film still strained.", "shortest_distance_across_A": "The shortest distance between an atom of the substrate and one of the film.", "contact_potential_eV": "The film's work function less the substrate's, on the bare faces that join.", "standard_errors": "Rough allowances for tied endings, a field in a slab, charge in r²SCAN's bands or a semimetal's gap on the k-mesh. They aren't statistical, and leave out the method's own error."}, "search": ["the learned potential PET-MAD, with D3's dispersion, relaxed 32 placings of 2 pairs of endings, and has a work of separation of 4.52 J/m² for this one", "YCo₅ ends, before relaxing and in one cell of its face, in Co₃, YCo₂ at 1.9 Å", "the potential has no spin, and was given Ni in place of Co", "in the search, magnetic YCo₅ kept its bulk's structure throughout"], "other_endings": ["in the same DFT with YCo₅ ending in YCo₂, Co₃ at 1.9 Å, which ranks 0.08 J/m² behind: contact potential +1.34 eV and work of separation 4.90 J/m², with a bare work function of 3.90 eV for YCo₅ and Pd–Co nearest across (its joined cell's furthest atom, of Y, moved 0.18 Å; less sure, for a change of magnetic state)", "another pair of endings ties with the first, in this ranking or in the potential's alone, so its values could have come first"], "bonding": "shortest distance across 2.51 Å (Pd–Co, the film's atom first); contacts within 1.17 times their covalent radii and 0.7 Å of both atoms' shortest: Pd–Co 57.2 per nm² at 2.51–2.78 Å, Pd–Y 4.8 per nm² at 3.18 Å", "magnetism": ["bulk YCo₅ is ferromagnetic, with 0.5 µB on Y (opposed) and 1.7 to 1.8 µB on Co and 7.8 µB for each formula unit, which came lowest from 10 collinear starts in VASP's r²SCAN before it was relaxed, by 117 meV for each magnetic atom; longer and non-collinear orders weren't tried, and the real crystal's may differ", "in our DFT code's spheres, which differ from VASP's, its magnetic atoms nearest the interface have 2.0 to 2.1 µB on Co, against 1.9 to 2.0 µB on Co at the bare face; inside the slab they have 1.8 µB on Co", "with spins started as in the bulk, the joined cell has 32.0 µB, and its parts 24.6"], "moments_of_the_structures_atoms_bohr_magnetons": [-0.24, 1.92, 1.92, 1.88, 1.87, 1.87, -0.24, 1.83, 1.83, 1.85, 1.84, 1.85, -0.23, 1.85, 1.85, 2.07, 2.05, 2.07, 0.43, 0.49, 0.47, 0.42, 0.33, 0.25, 0.42, 0.49, 0.47, 0.42, 0.33, 0.32, 0.42, 0.49, 0.47, 0.42, 0.33, 0.32], "structure": {"cell_A": [[4.921, 0.0, 0.0], [-2.461, 4.262, 0.0], [0.0, 0.0, 35.84]], "symbols": "Y Co Co Co Co Co Y Co Co Co Co Co Y Co Co Co Co Co Pd Pd Pd Pd Pd Pd Pd Pd Pd Pd Pd Pd Pd Pd Pd Pd Pd Pd", "substrate_atoms": 18, "positions_from_the_learned_potential_A": [[0.0, 0.0, 6.65], [-0.0, 2.84, 6.65], [2.46, 1.42, 6.65], [3.69, 2.13, 8.59], [-0.0, 4.26, 8.59], [1.23, 2.13, 8.59], [0.0, 0.0, 10.54], [-0.0, 2.84, 10.54], [2.46, 1.42, 10.54], [3.69, 2.13, 12.48], [-0.0, 4.26, 12.48], [1.23, 2.13, 12.48], [0.0, 0.0, 14.42], [-0.0, 2.84, 14.42], [2.46, 1.42, 14.42], [3.69, 2.13, 16.37], [-0.0, 4.26, 16.37], [1.23, 2.13, 16.37], [0.81, 4.25, 29.19], [1.63, 2.83, 27.01], [2.45, 1.41, 24.85], [0.8, 4.25, 22.68], [1.65, 2.88, 20.5], [2.45, 4.26, 17.7], [0.81, 1.41, 29.19], [-0.83, 4.25, 27.01], [-0.01, 2.83, 24.85], [0.81, 1.42, 22.69], [-0.88, 4.25, 20.5], [2.46, 1.41, 18.42], [3.27, 2.83, 29.19], [4.09, 1.41, 27.01], [2.45, 4.25, 24.85], [3.27, 2.83, 22.68], [4.11, 1.37, 20.51], [-0.01, 2.84, 18.42]], "relaxed_positions_A": [[0.0, 0.0, 6.65], [0.0, 2.84, 6.65], [2.46, 1.42, 6.65], [3.69, 2.13, 8.59], [0.0, 4.26, 8.59], [1.23, 2.13, 8.59], [0.0, 0.0, 10.54], [0.0, 2.84, 10.54], [2.46, 1.42, 10.54], [3.69, 2.13, 12.47], [-0.0, 4.26, 12.48], [1.23, 2.13, 12.47], [-0.0, 0.0, 14.45], [-0.01, 2.82, 14.4], [2.47, 1.45, 14.4], [3.69, 2.14, 16.37], [-0.0, 4.26, 16.35], [1.22, 2.13, 16.37], [0.8, 4.24, 29.26], [1.62, 2.82, 27.07], [2.44, 1.4, 24.92], [0.8, 4.25, 22.73], [1.65, 2.87, 20.54], [2.45, 4.26, 17.64], [0.8, 1.4, 29.26], [-0.84, 4.24, 27.07], [-0.02, 2.82, 24.92], [0.81, 1.41, 22.74], [-0.87, 4.26, 20.54], [2.45, 1.42, 18.44], [3.26, 2.82, 29.26], [4.08, 1.4, 27.07], [2.44, 4.24, 24.92], [3.27, 2.82, 22.73], [4.11, 1.38, 20.54], [-0.01, 2.85, 18.44]], "largest_force_eV_per_A": 0.063}, "notes_on_the_results": {"warnings": ["The joined cell's moment differs from its parts' by more than an interface usually changes it, so the work includes a change of magnetic state."]}, "run_times": ["structure search with the learned potential PET-MAD and D3 (36 atoms): 79 s on 16 vCPUs (AMD EPYC).", "r²SCAN+rVV10 relaxation of a slab in our DFT code, 5 runs (18 to 36 atoms): 13 to 585 s each on 16 vCPUs (AMD EPYC).", "r²SCAN+rVV10 single point of a slab in our DFT code, 5 runs (18 to 36 atoms): 39 to 486 s each on 16 vCPUs (AMD EPYC, Intel Xeon)."]}